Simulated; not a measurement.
{"formula": "ZnInGaO4", "space_group": "R3m", "property": "a dopant's or impurity's charge states, levels and formation energy", "of": {"defect": "Sr on Ga's site"}, "series": ["Guests on Ga's site in ZnInGaO4 (R3m)", "Sr on Ga's site in different crystals"], "results": {"r²SCAN": {"method": {"name": "r²SCAN supercell at one k-point, searched from several starting structures in PBEsol, corrected for its size, and set against HSE06's band edges, with the energies of the states that are stable or nearly so from a larger supercell of 175 atoms", "program": "VASP 6.6.1 for the supercells and the alignment of the band edges, and our DFT code for the host's permittivities, gap in HSE06 and competing phases, with our own scripts for the search, the relaxations and the size correction", "known_error": "As it's run here, 23 levels of single acceptors were 0.20 eV from measured ones on average, or 48% of their mean depth, and mostly too deep. It gave no value for 1 more, which may be the harder ones. The tests of the method as it's run here weren't blind: the calculation, and our rules for which values count, were refined after results on those cases had been seen, though nothing was fitted to them. With earlier builds and no larger supercell, a blind test missed our pass mark on 15 acceptors, whose depths were 0.20 eV from measured ones on average (75% of the mean depth), and mostly too large. Localised holes have come out as much as 0.8 eV too deep, which for Zn in Ga₂O₃ was 108% of the measured depth. Formation energies were checked only for 8 interstitial 3d metals in Si, and were 0.43 eV (16%) from measured ones on average, and mostly too low.", "formation_energies": "They are VASP's, all lowered by 0.04 eV, which is our DFT code's difference from it on single points at a charge of −1, each with its own elements. That is because VASP's PAW files here are lighter."}, "values": {"host_band_gap_in_HSE06_eV": 3.03, "stable_charges": [1, 0, -1], "transition_levels": [{"charges": "+1/0", "above_valence_band_eV": null, "below_conduction_band_eV": null}, {"charges": "0/-1", "rests_on": "the carrier's orbital in the distorted cell without it, which avoids self-interaction", "above_valence_band_eV": 1.03, "below_conduction_band_eV": 2.0, "kind": "hole localised at the defect"}], "formation_energy_with_fermi_level_at_valence_band_top_eV": {"+1": 3.23, "0": 3.29, "-1": 4.31}, "formation_energy_with_fermi_level_in_mid_gap_eV": 2.8, "growth_for_these_energies": {"favours_the_defect": "most", "chemical_potentials_from_elements_at_0_K_eV": {"Sr": -5.3, "Ga": -3.76}, "in_equilibrium_with": ["the phases into which the crystal would decompose, in its place", "O₂ gas at 1000 K and 1 bar", "solid ZnO from the Materials Project", "solid In₂O₃ from the Materials Project", "solid ZnGa₂O₄ from the Materials Project", "solid SrIn₂O₄ from the Materials Project"]}, "unpaired_electrons": {"+1": 0, "0": 1, "-1": 0}, "capture_of_a_carrier": {"charge_before": 0, "captures": "electron", "zero_phonon_line_eV": 2.0, "relaxation_energy_eV": 0.82, "mean_phonon_energy_meV": 46, "huang_rhys_factor": 18.0, "classical_barrier_to_nonradiative_capture_eV": 0.42, "emission_peak_if_radiative_eV": 1.18, "emission_width_at_300_K_eV": 0.54}, "further_charges_may_be_stable": true}, "bader_charges": {"method": "Bader's partition of r²SCAN's density in our DFT code, on VASP's structures and spins, in units of e. They are usually much smaller than formal charges.", "by_the_cell's_charge": {"+1": {"guest": 1.58, "atom_that_it_replaces": 1.99, "nearest_neighbours": [{"element": "O", "count": 5, "mean_charge": -1.23, "in_the_perfect_crystal": -1.33}]}, "−1": {"guest": 1.54, "atom_that_it_replaces": 1.99, "nearest_neighbours": [{"element": "O", "count": 5, "mean_charge": -1.36, "in_the_perfect_crystal": -1.33}]}}}, "second_code": {"method": "Our DFT code repeated the stable states in r²SCAN as single points on VASP's structures and spins, with its own PAW files and its own energies of the elements. It then searched each for a lower electronic state, with the spin free and the atoms held. The structures, the band edges, any change in a larger supercell and any hydrogen-like estimate are taken from the first calculation, so those aren't checked. For a localised carrier only the closed shell at its structure was repeated, since its energy is taken from that.", "levels_above_valence_band": {"(0/−1)": {"VASP_eV": 1.03, "dft_eV": 1.01, "difference_as_percent_of_the_gap": -0.6}}, "formation_energy_from_the_elements_in_mid_gap": {"VASP_eV": 1.3, "dft_eV": 1.26, "difference_as_percent": -3.2}, "search_by_charge": {"+1": "It found no state more than 0.05 eV lower.", "−1": "It found no state more than 0.05 eV lower."}}}, "HSE06": {"method": {"name": "HSE06 supercell at one k-point, with the atoms relaxed from where r²SCAN left them after a search in PBEsol, and corrected for its size, with r²SCAN's changes of energy in a larger supercell of 175 atoms", "program": "Our DFT code, after the semilocal runs in VASP 6.6.1, with our own scripts for the search, the relaxations and the size correction", "known_error": "As it's run here, 22 levels of single acceptors were 0.12 eV from measured ones on average, or 29% of their mean depth. It gave no value for 2 more, which may be the harder ones. The tests of the method as it's run here weren't blind: the calculation, and our rules for which values count, were refined after results on those cases had been seen, though nothing was fitted to them. It usually binds a localised hole less deeply than the study in r²SCAN does."}, "values": {"host_band_gap_eV": 3.06, "stable_charges": [1, 0, -1], "transition_levels": [{"charges": "+1/0", "above_valence_band_eV": 0.54, "below_conduction_band_eV": 2.52}, {"charges": "0/-1", "above_valence_band_eV": 0.76, "below_conduction_band_eV": 2.3}], "capture_of_a_carrier": {"charge_before": 0, "captures": "electron", "zero_phonon_line_eV": 2.3, "relaxation_energy_eV": 0.95, "mean_phonon_energy_meV": 46, "huang_rhys_factor": 20.8, "classical_barrier_to_nonradiative_capture_eV": 0.48, "emission_peak_if_radiative_eV": 1.35, "emission_width_at_300_K_eV": 0.58}, "further_charges_may_be_stable": true}}, "DD-RSH-CAM": {"method": {"name": "DD-RSH-CAM supercell at one k-point, with the atoms relaxed from where r²SCAN left them after a search in PBEsol, and from its own state with a further hole, and corrected for its size, with r²SCAN's changes of energy in a larger supercell of 175 atoms", "program": "Our DFT code, after the semilocal runs in VASP 6.6.1, with our own scripts for the search, the relaxations and the size correction", "known_error": "As it's run here, 20 levels of single acceptors were 0.53 eV from measured ones on average, or 122% of their mean depth, and mostly too deep. We count that as a miss. It gave no value for 4 more, which may be the harder ones. The tests of the method as it's run here weren't blind: the calculation, and our rules for which values count, were refined after results on those cases had been seen, though nothing was fitted to them. Localised holes have come out over 1 eV too deep, which for Li in MgO is over 150% of the measured depth."}, "values": {"host_band_gap_eV": 4.49, "stable_charges": [1, 0, -1], "transition_levels": [{"charges": "+1/0", "above_valence_band_eV": 1.37, "below_conduction_band_eV": 3.12}, {"charges": "0/-1", "above_valence_band_eV": 2.07, "below_conduction_band_eV": 2.41}], "capture_of_a_carrier": {"charge_before": 0, "captures": "electron", "zero_phonon_line_eV": 2.41, "relaxation_energy_eV": 1.25, "mean_phonon_energy_meV": 43, "huang_rhys_factor": 28.7, "classical_barrier_to_nonradiative_capture_eV": 0.27, "emission_peak_if_radiative_eV": 1.17, "emission_width_at_300_K_eV": 0.66}, "further_charges_may_be_stable": true}}}, "agreement": "The functionals r²SCAN, HSE06 and DD-RSH-CAM agree that this defect can turn positive (a donor level) or negative (an acceptor level), and that it is stable at a charge of +1, 0 and −1. A level counts here however deep it is, and needn't dope the crystal. Further charges may be stable in each. Of the levels that can be compared, (0/−1) differs most: r²SCAN, HSE06 and DD-RSH-CAM put it 34%, 25% and 46% of the way up their gaps, and differ by 21% of the gap. Levels that aren't settled in r²SCAN are left out of this comparison, and may differ more. These results aren't independent: the hybrids start from r²SCAN's structures and spins, from each other's, or from their own with a further hole, and try no other charge, and r²SCAN takes HSE06's band edges.", "formation_energy_from_the_elements_in_mid_gap": {"about": "The guest comes from its element at 0 K, and any atom that it replaces returns to its own, so no compound limits their chemical potentials. The Fermi level is in the middle of HSE06's gap, and each method has its own lowest charge there. The elements have r²SCAN's structures and magnetic orders in each method, but for weak moments and moves worth under 0.05 eV, and any change that r²SCAN found in a larger supercell is added in each, unless the notes on HSE06 say otherwise. Unless it's noted otherwise, the r²SCAN and rev-vdW-DF2 values are VASP's, shifted by our DFT code's difference from it on single points in r²SCAN. The HSE06 value comes from the same code and supercells as its levels, with no dispersion forces. The rev-vdW-DF2 value comes from single points in VASP on r²SCAN's structures and spins, at each charge within 0.5 eV of the lowest in r²SCAN. HSE06's and rev-vdW-DF2's formation energies haven't been checked against measurements.", "r²SCAN": {"program": "VASP, shifted towards our DFT code", "charge": -1, "energy_eV": 1.25}, "HSE06": {"program": "our DFT code", "charge": -1, "energy_eV": 1.42, "by_charge_with_fermi_level_at_valence_band_top_eV": {"+1": 1.66, "0": 2.19, "−1": 2.95}}, "rev-vdW-DF2": {"program": "VASP, shifted towards our DFT code", "charge": -1, "energy_eV": 1.21}, "agreement": {"on_the_sign": "they agree", "spread_eV": 0.21, "spread_as_percent_of_the_mean_size": 16}}, "explaining_quantities": {"about": "These are for the first supercell, and the charges that came out stable, except those whose energy is only an estimate. Each functional relaxes from the last one's structure, and stops once it's predicted to gain under 8 meV more (16 in r²SCAN, after its first step), so distances may be a few hundredths of an Å off its own minimum, or still the last one's. One k-point can split bonds that should be equal, by as much as 6% for a soft centre in a narrow gap, and so a splitting of that size doesn't show a real distortion. A guest's move off its site may be false too. Orbitals are Kohn–Sham ones at the supercell's one k-point, which misses the band edges, and count from that functional's own valence-band top with no correction for the cell's charge, so they aren't transition levels. The nearest atoms needn't all be bonded.", "host_band_edges_on_r²SCAN's_structure_with_the_mean_potentials_aligned": {"r²SCAN": {"valence_band_top_eV": 0.0, "conduction_band_bottom_eV": 1.76}, "HSE06": {"valence_band_top_eV": -0.96, "conduction_band_bottom_eV": 2.07}}, "host_static_permittivity_in_r²SCAN_principal_values": [9.4, 9.4, 13.0], "r²SCAN": {"moments_and_shares": "within VASP's atomic spheres", "nearest_atoms_of_the_replaced_atom_Å": {"O": [1.91, 1.91, 1.91, 1.95, 1.97]}, "by_charge": {"+1": {"nearest_atoms_Å": {"O": [2.27, 2.29, 2.3, 2.42, 2.44]}, "guest_off_its_site_Å": 0.41, "largest_move_of_a_host_atom_Å": 1.05, "the_cell's_moment_μB": 0, "highest_filled_orbital": {"eV": 0.07, "percent_on_the_guest": 0}, "lowest_empty_orbital": {"eV": 2.75, "percent_on_the_guest": 2}}, "0": {"nearest_atoms_Å": {"O": [2.23, 2.23, 2.24, 2.24, 2.35]}, "guest_off_its_site_Å": 0.03, "largest_move_of_a_host_atom_Å": 0.41, "percent_of_the_trapped_carrier_on_the_guest": 7}, "-1": {"nearest_atoms_Å": {"O": [2.25, 2.26, 2.26, 2.3, 2.39]}, "guest_off_its_site_Å": 0.08, "largest_move_of_a_host_atom_Å": 0.5, "the_cell's_moment_μB": 0, "highest_filled_orbital": {"eV": 0.07, "percent_on_the_guest": 2}, "lowest_empty_orbital": {"eV": 2.95, "percent_on_the_guest": 1}}}}, "HSE06": {"moments_and_shares": "Hirshfeld's and Voronoi's, in our DFT code", "nearest_atoms_of_the_replaced_atom_Å": {"O": [1.91, 1.91, 1.91, 1.95, 1.97]}, "by_charge": {"+1": {"nearest_atoms_Å": {"O": [2.27, 2.29, 2.29, 2.38, 2.43]}, "guest_off_its_site_Å": 0.37, "largest_move_of_a_host_atom_Å": 1.03, "the_cell's_moment_μB": 0, "highest_filled_orbital": {"eV": 0.12, "percent_on_the_guest": 1}, "lowest_empty_orbital": {"eV": 4.12, "percent_on_the_guest": 1}}, "0": {"nearest_atoms_Å": {"O": [2.21, 2.23, 2.24, 2.24, 2.38]}, "guest_off_its_site_Å": 0.01, "largest_move_of_a_host_atom_Å": 0.41, "the_cell's_moment_μB": 1, "moment_on_the_guest_μB": 0.04, "highest_filled_orbital": {"eV": 0.02, "percent_on_the_guest": 0}, "lowest_empty_orbital": {"eV": 1.4, "percent_on_the_guest": 4}}, "-1": {"nearest_atoms_Å": {"O": [2.24, 2.24, 2.24, 2.28, 2.36]}, "guest_off_its_site_Å": 0.07, "largest_move_of_a_host_atom_Å": 0.46, "the_cell's_moment_μB": 0, "highest_filled_orbital": {"eV": 0.18, "percent_on_the_guest": 2}, "lowest_empty_orbital": {"eV": 4.27, "percent_on_the_guest": 1}}}}, "DD-RSH-CAM": {"moments_and_shares": "Hirshfeld's and Voronoi's, in our DFT code", "nearest_atoms_of_the_replaced_atom_Å": {"O": [1.91, 1.91, 1.91, 1.95, 1.96]}, "by_charge": {"+1": {"nearest_atoms_Å": {"O": [2.27, 2.29, 2.29, 2.37, 2.43]}, "guest_off_its_site_Å": 0.33, "largest_move_of_a_host_atom_Å": 1.0, "the_cell's_moment_μB": 0, "highest_filled_orbital": {"eV": 0.21, "percent_on_the_guest": 2}, "lowest_empty_orbital": {"eV": 5.6, "percent_on_the_guest": 1}}, "0": {"nearest_atoms_Å": {"O": [2.23, 2.23, 2.24, 2.24, 2.42]}, "guest_off_its_site_Å": 0.02, "largest_move_of_a_host_atom_Å": 0.44, "the_cell's_moment_μB": 1, "moment_on_the_guest_μB": 0.04, "highest_filled_orbital": {"eV": 0.12, "percent_on_the_guest": 0}, "lowest_empty_orbital": {"eV": 3.96, "percent_on_the_guest": 5}}, "-1": {"nearest_atoms_Å": {"O": [2.24, 2.24, 2.25, 2.28, 2.35]}, "guest_off_its_site_Å": 0.04, "largest_move_of_a_host_atom_Å": 0.43, "the_cell's_moment_μB": 0, "highest_filled_orbital": {"eV": 0.29, "percent_on_the_guest": 3}, "lowest_empty_orbital": {"eV": 5.74, "percent_on_the_guest": 1}}}}}, "structure": {"host": {"relaxed_in": "r²SCAN", "relaxed_by": "our DFT code", "cell": {"a": 3.311, "c": 25.765}, "sites": [["Zn", "3a", 0, 0, 0], ["In", "3a", 0, 0, 0.2157], ["Ga", "3a", 0, 0, 0.4317], ["O", "3a", 0, 0, 0.0977], ["O", "3a", 0, 0, 0.3553], ["O", "3a", 0, 0, 0.5074], ["O", "3a", 0, 0, 0.9235]], "starting_structure": "a calculated one from the Materials Project"}, "defect_in_r²SCAN": {"supercell_vectors_Å": [[-4.966, -8.601, 0.0], [4.966, -8.601, 0.0], [-1.655, -4.779, 8.588]], "the_16_nearest_atoms_from_the_guest_by_charge_Å": {"+1": [["O", -2.11, 0.83, -0.08], ["O", -0.32, -2.27, -0.13], ["O", -0.35, -0.19, 2.26], ["O", -0.32, -0.25, -2.39], ["O", 1.89, 1.46, -0.47], ["Zn", 1.44, 0.37, -2.77], ["Ga", 3.14, -0.24, -0.05], ["O", 1.62, 2.11, -1.82], ["Zn", -2.03, 0.75, -2.43], ["O", 2.72, -0.13, 1.82], ["Zn", -0.35, -2.21, -2.45], ["Ga", -2.03, 2.66, 0.03], ["Ga", 1.41, 3.01, 0.45], ["Ga", 1.32, -3.12, -0.01], ["O", -0.24, 3.57, -0.15], ["Ga", -1.98, -3.0, 0.04]], "0": [["O", 0.0, 0.0, 2.23], ["O", -1.93, 1.12, -0.13], ["O", 1.93, 1.13, -0.15], ["O", -0.01, -2.23, -0.15], ["O", -0.01, 0.01, -2.35], ["Zn", 1.79, 1.04, -2.49], ["Zn", -0.01, -2.07, -2.5], ["Zn", -1.81, 1.05, -2.51], ["Ga", 1.68, -2.91, 0.03], ["Ga", 3.36, 0.01, 0.02], ["Ga", -1.7, -2.91, 0.03], ["Ga", 1.67, 2.93, 0.03], ["Ga", -3.38, 0.01, 0.02], ["Ga", -1.7, 2.93, 0.02], ["In", -1.68, 0.97, 3.11], ["In", -0.01, -1.92, 3.16]], "-1": [["O", -1.96, 1.11, 0.0], ["O", -0.02, -2.26, -0.03], ["O", 1.96, 1.13, -0.04], ["O", -0.01, -0.02, 2.3], ["O", -0.02, -0.01, -2.39], ["Zn", 1.7, 0.98, -2.43], ["Zn", -0.02, -1.99, -2.43], ["Zn", -1.73, 0.97, -2.45], ["Ga", 3.36, -0.02, 0.08], ["Ga", 1.68, 2.92, 0.11], ["Ga", -1.71, 2.91, 0.08], ["Ga", 1.67, -2.94, 0.08], ["Ga", -3.39, -0.02, 0.08], ["Ga", -1.7, -2.94, 0.11], ["In", -1.68, 0.95, 3.15], ["In", 1.65, 0.94, 3.18]]}}}, "notes": {"on all the methods": ["Charges from +1 to −1 were calculated, in a supercell of 63 atoms whose images lie 9.9 Å apart. There, at one mean-value k-point, away from Γ, VASP relaxed 34 defect structures with PBEsol, and then, with r²SCAN, the best at each charge that the defect held. A relaxation stops, often at its first step in the second functional, once it is predicted to gain under 4 meV more in the first or 8 meV in the second (16 after its first step), and that gain is counted. One that runs out of steps may have up to 50 meV left. The size correction (after Kumagai and Oba) uses a static permittivity of 9.4 to 13.0 by axis. Of the structures in PBEsol, 4 began from random distortions, at a charge of −1. Where PBEsol left other forms near the best there, the lowest few were relaxed in r²SCAN too. Next, three in PBEsol began from the best structure of a nearby charge. Last, at +1, twelve in PBEsol began with two of the host's O atoms joined, which led to a lower state at a charge of +1. That stage, with its finds carried to nearby charges, lowered the first supercell's own state by 0.96 eV at +1.", "The search didn't go past a charge of +1, at which two O are bonded to each other. Such a state can often take a further hole, so a higher charge may be stable.", "This Sr has no valence electron left to give once the defect's charge is −1, so at +1 the further holes are on the host's atoms.", "Only the nearest neighbours are listed, so longer bonds may be left out.", "Every value leaves out spin–orbit coupling, which in r²SCAN narrows the host's gap by 0.02 eV (1%).", "The host was relaxed with its symmetry kept. On a coarser k-mesh that both codes took, VASP's gap with the supercell's PAW files differs from our DFT code's in HSE06 by −0.051 eV (−1.7%), and in DD-RSH-CAM by −0.065 eV (−1.5%). The conduction-band bottom is set by our DFT code's gap, so depths below it from VASP's cells would change by as much against VASP's own.", "DD-RSH-CAM's share of exact exchange comes from the electronic permittivity in r²SCAN, and wasn't made self-consistent. Fitted to the screening in the random-phase approximation on r²SCAN's bands, its inverse range is 1.45 Å⁻¹.", "The search can still miss a lower structure. In 91 settled defects of a random sample, twelve further random starting structures at each charge that they held lowered the least energy at some Fermi level by over 0.1 eV in 11, in r²SCAN's first supercell. The median of those falls was 0.4 eV (17% of the gap), and the largest 1.9 eV. Counting unstable charges too, 27 of 424 states fell by over 0.1 eV. This record's values include no such further random structures.", "To scale any error here, 0.1 eV is 3.3% of this crystal's gap in HSE06. The tests and other runs of ours that the methods' notes cite mostly used earlier builds of the programs."], "on r²SCAN": ["Aligned by the mean electrostatic potential, HSE06's valence-band top lies 0.96 eV below r²SCAN's, and its conduction-band bottom 0.32 eV above r²SCAN's, whose gap is 1.76 eV with the supercell's settings. Unless it is said below, a deep level stays put while those edges move, so its depth changes by that edge's shift.", "With r²SCAN, VASP also relaxed the states that are stable or nearly so in a larger supercell, of 175 atoms whose images lie 12.8 Å apart, and corrected them likewise. That changed their energies by 0.00 eV at +1, −0.20 eV at 0 with the hole trapped and −0.27 eV at −1. The results include those changes, while the structures and the relaxation that follows a capture are the first cell's. Any other charge takes the change of the nearest one that was repeated without a trapped carrier. Counting from the valence-band top, the first cell alone gave (+1/0) unsettled at 0.26 eV; (0/−1) at 1.09 eV. A still larger cell might move the formation energy by up to as much again, either way.", "The level (+1/0) isn't settled, since if the localised hole comes out too deep, it comes out too near the valence band. The crossing (+1/−1) doesn't depend on that, and lies 0.54 eV above the valence-band top. At the level (0/−1) the hole is localised on a single O (one with 1 Sr and 3 Zn neighbours). Its energy is taken from the orbital that it empties, in the distorted cell with that orbital filled, since r²SCAN would spread it out, and moves with the valence-band top from r²SCAN to HSE06.", "At a charge of −1, it has 5 O at 2.25 to 2.39 Å, where Ga had 5 O at 1.91 to 1.97 Å. At a charge of +1, it has 5 O at 2.27 to 2.44 Å, where Ga had 5 O at 1.91 to 1.97 Å, and lies 0.4 Å off the site, and one O atom has moved 1.0 Å away from the defect's site, and two O have formed a bond of 1.52 Å. At a charge of 0 the defect has the localised hole. 68% of its orbital is on one O, with 7% on one Sr nearby. The O's 3 bonds to Zn, of 1.98 Å, lengthen by 0.10 Å, and its bond to Sr, of 2.39 Å, shortens by 0.04 Å. Farther out, one In at 2.91 Å moves most, by 0.17 Å outwards.", "These energies put the crystal 22 meV per atom above its competing phases of other formulas, which is within the functional's error, so it is taken as level with them, which narrows the chemical potentials' range or fixes them.", "At a charge of 0 the defect can capture an electron from the conduction-band bottom, which frees 2.00 eV. The atoms then move, by 2.7 amu^½ Å in mass-weighted distance, and give 0.82 eV to phonons, so the emission peaks at 1.18 eV. Of that relaxation, 0.35 eV is the correction for the cell's size, mostly for the ions' polarisation beyond it. The motion and its forces are only those within the cell. By the forces that set off that motion, the phonons' mean energy is 46 meV, and so the Huang–Rhys factor is 18. That makes the band 0.46 eV wide at half its height in the cold, and 0.54 eV at 300 K. The two states' parabolas cross 0.42 eV up, which is the classical barrier to capture without light. Any error in HSE06's gap passes into these energies. Stiff modes rule the phonons' mean energy, so the Huang–Rhys factor is a lower bound. In our tests of an earlier version of this method in GaN, emission peaks were 0.15 to 0.9 eV too low, or 4 to 26% of its gap.", "By this method a hole also traps itself in the perfect crystal, by perhaps 0.25 eV, so no more than the rest of its depth binds it to the defect.", "These numbers aren't settled, and are only for information. Counted from the valence-band top, the runs put the level (+1/0) at 0.06 eV.", "O₂ is taken as no richer than at 1000 K and 1 bar, and all else is at 0 K.", "The supercell's shape and volume were held, and the strain around this Sr reaches its images, so the formation energies may be too high or too low.", "HSE06 often makes so wide a gap too narrow, by a few tenths of an eV or, in the widest, by over 2 eV, so levels may lie further from one edge or both than is given, and one just inside the true gap may be missed. The edges' error also passes into the formation energies of charged states, and of those with a shallow or localised carrier.", "The chemical potentials rest on energies at 0 K in r²SCAN, by our DFT code, of the elements, the host and any competing phases, each relaxed within its symmetry and searched for lower magnetic states in small cells. Those phases were picked from lists of known and predicted crystals by earlier calculations and learned potentials' estimates, so one may have been missed. Unmeasured cells that seem to be only the host with a little of the guest weren't counted.", "Between the charges +1 and −1 this Sr's Bader charge changes by only 0.04 e, so the carriers that make that difference probably lie mostly on the host's atoms."], "on HSE06": ["Our DFT code then relaxed the perfect cell and four of the defect's structures in HSE06, on the same lattice. The perfect cell's atoms moved by up to 0.01 Å, which gained 0.02 eV, and the defect's structures were given the same moves beforehand. The valence-band top and the gap of 3.06 eV are HSE06's by our DFT code for the crystal's own cell, whose atoms were relaxed likewise, but on a k-mesh and with its symmetry kept. That widened the gap by 0.03 eV.", "At each structure's end our DFT code searched for a lower electronic state, with the net spin free. The atoms were held in that search, so it can miss a state that is lower only once they have moved. For the states that count it found none more than 0.03 eV lower.", "With r²SCAN, VASP also relaxed the states that are stable or nearly so in a larger supercell, of 175 atoms whose images lie 12.8 Å apart, and corrected them likewise. That changed their energies by 0.00 eV at +1, −0.20 eV at 0 and −0.27 eV at −1. HSE06 wasn't run in that cell, and its energies at those charges are given the same changes. Any other charge takes the change of the nearest one that was repeated without a trapped carrier. Where its own hole is spread and not trapped, that state takes the change of the one without it.", "As the Fermi level rises through the gap, the defect's charge goes from +1 to 0, then −1. (+1/0) lies 0.54 eV above the valence-band top and 2.52 eV below the conduction-band bottom. (0/−1) lies 0.76 eV above the valence-band top and 2.30 eV below the conduction-band bottom.", "Counting from the valence-band top, the study from r²SCAN's energies, in HSE06's gap of 3.03 eV on r²SCAN's structure, has (+1/0) unsettled at 0.06 eV; (0/−1) at 1.03 eV. That study's energy at a charge of 0 isn't plain r²SCAN's, whose self-interaction tends to spread a carrier. The trapped hole's energy is taken from its orbital, as calculated in the same structure without that carrier.", "At a charge of −1, it has 5 O at 2.24 to 2.36 Å, where Ga had 5 O at 1.91 to 1.97 Å. At a charge of 0, with one unpaired electron and 77% of the atoms' spin on one O, it has 5 O at 2.21 to 2.38 Å, where Ga had 5 O at 1.91 to 1.97 Å. At a charge of +1, it has 5 O at 2.27 to 2.43 Å, where Ga had 5 O at 1.91 to 1.97 Å, and lies 0.4 Å off the site, and one O atom has moved 1.0 Å away from the defect's site, and two O have formed a bond of 1.47 Å.", "The defect's own relaxation in HSE06 gained 0.10 eV at +1, 0.03 eV at 0 and 0.05 eV at −1. With self-interaction taken out, the study in r²SCAN traps a hole 1.03 eV from the valence-band top, at a charge of 0. Methods can differ by half an eV or more on such a carrier, even on one structure.", "At a charge of 0 the defect can capture an electron from the conduction-band bottom, which frees 2.30 eV. The atoms then move, by 2.6 amu^½ Å in mass-weighted distance, and give 0.95 eV to phonons, so the emission peaks at 1.35 eV. Of that relaxation, 0.34 eV is the correction for the cell's size, mostly for the ions' polarisation beyond it. The motion and its forces are only those within the cell. By the forces that set off that motion, the phonons' mean energy is 46 meV, and so the Huang–Rhys factor is 21. That makes the band 0.49 eV wide at half its height in the cold, and 0.58 eV at 300 K. The two states' parabolas cross 0.48 eV up, which is the classical barrier to capture without light. Any error in HSE06's gap passes into these energies. Stiff modes rule the phonons' mean energy, so the Huang–Rhys factor is a lower bound. This hybrid's light, as it's calculated here, wasn't checked against measurement.", "The charge 0 is stable by only 0.11 eV, which is within this method's error, so it may not be stable at all. In the study in r²SCAN, the last hole at a charge of +1 is bound hardly more deeply, if at all, than one that traps itself in the perfect crystal, which gains perhaps 0.25 eV with its self-interaction avoided. So it may belong or pass to the host, and that charge may not be stable. HSE06 often makes so wide a gap too narrow, by a few tenths of an eV or, in the widest, by over 2 eV, so levels may lie further from one edge or both than is given, and one just inside the true gap may be missed.", "The search can miss holes that are trapped on separate anions, and the hybrid was given a further start for them only where its notes say so, on one choice of atoms. So a state with several holes may lie lower than any here, by some tenths of an eV or more, which would move or add levels on the valence band's side."], "on DD-RSH-CAM": ["Our DFT code then relaxed the perfect cell and five of the defect's structures in DD-RSH-CAM, on the same lattice. The perfect cell's atoms moved by up to 0.02 Å, which gained 0.06 eV, and the defect's structures were given the same moves beforehand. The valence-band top and the gap of 4.49 eV are DD-RSH-CAM's by our DFT code for the crystal's own cell, whose atoms were relaxed likewise, but on a k-mesh and with its symmetry kept. That widened the gap by 0.06 eV. DD-RSH-CAM's share of exact exchange falls from 100% at short range to 24% at long range, which is the inverse of the crystal's electronic permittivity, and is half way between at 0.3 Å.", "At each structure's end our DFT code searched for a lower electronic state, with the net spin free. The atoms were held in that search, so it can miss a state that is lower only once they have moved. For the states that count it found none more than 0.03 eV lower.", "At a charge of +1 the defect was also relaxed from this hybrid's state at a charge of 0, with a further hole put on another O nearby, which gave no clearly lower state with that hole trapped.", "With r²SCAN, VASP also relaxed the states that are stable or nearly so in a larger supercell, of 175 atoms whose images lie 12.8 Å apart, and corrected them likewise. That changed their energies by 0.00 eV at +1, −0.20 eV at 0 and −0.27 eV at −1. DD-RSH-CAM wasn't run in that cell, and its energies at those charges are given the same changes. Any other charge takes the change of the nearest one that was repeated without a trapped carrier. Where its own hole is spread and not trapped, that state takes the change of the one without it.", "As the Fermi level rises through the gap, the defect's charge goes from +1 to 0, then −1. (+1/0) lies 1.37 eV above the valence-band top and 3.12 eV below the conduction-band bottom. (0/−1) lies 2.07 eV above the valence-band top and 2.41 eV below the conduction-band bottom.", "Counting from the valence-band top, the study from r²SCAN's energies, in HSE06's gap of 3.0 eV, has (+1/0) unsettled at 0.06 eV; (0/−1) at 1.03 eV. That puts (0/−1) 2.00 eV below HSE06's conduction-band bottom. That study's energy at a charge of 0 isn't plain r²SCAN's, whose self-interaction tends to spread a carrier. The trapped hole's energy is taken from its orbital, as calculated in the same structure without that carrier.", "At a charge of −1, it has 5 O at 2.24 to 2.35 Å, where Ga had 5 O at 1.91 to 1.96 Å. At a charge of 0, with one unpaired electron and 87% of the atoms' spin on one O, it has 5 O at 2.23 to 2.42 Å, where Ga had 5 O at 1.91 to 1.96 Å. At a charge of +1, it has 5 O at 2.27 to 2.43 Å, where Ga had 5 O at 1.91 to 1.96 Å, and lies 0.3 Å off the site, and one O atom has moved 1.0 Å away from the defect's site, and two O have formed a bond of 1.45 Å.", "The defect's own relaxation in DD-RSH-CAM gained 0.18 eV at +1, 0.08 eV at 0 and 0.06 eV at −1. With self-interaction taken out, the study in r²SCAN traps a hole 1.03 eV from the valence-band top, at a charge of 0. Methods can differ by half an eV or more on such a carrier, even on one structure.", "At a charge of 0 the defect can capture an electron from the conduction-band bottom, which frees 2.41 eV. The atoms then move, by 3.0 amu^½ Å in mass-weighted distance, and give 1.25 eV to phonons, so the emission peaks at 1.17 eV. Of that relaxation, 0.35 eV is the correction for the cell's size, mostly for the ions' polarisation beyond it. The motion and its forces are only those within the cell. By the forces that set off that motion, the phonons' mean energy is 43 meV, and so the Huang–Rhys factor is 29. That makes the band 0.55 eV wide at half its height in the cold, and 0.66 eV at 300 K. The two states' parabolas cross 0.27 eV up, which is the classical barrier to capture without light. Any error in DD-RSH-CAM's gap passes into these energies. Stiff modes rule the phonons' mean energy, so the Huang–Rhys factor is a lower bound. This hybrid's light, as it's calculated here, wasn't checked against measurement.", "In the study in r²SCAN, the last hole at a charge of +1 is bound hardly more deeply, if at all, than one that traps itself in the perfect crystal, which gains perhaps 0.25 eV with its self-interaction avoided. So it may belong or pass to the host, and that charge may not be stable. In our tests on oxides of Zn, Cd or main-group metals, DD-RSH-CAM's gap was usually wider than the measured one, in nine of them by 0.7 eV on average. So this gap may be too wide, and levels may lie nearer one edge or both than is given.", "The search can miss holes that are trapped on separate anions, and the hybrid was given a further start for them only where its notes say so, on one choice of atoms. So a state with several holes may lie lower than any here, by some tenths of an eV or more, which would move or add levels on the valence band's side."]}, "run_times": ["HSE06 single point, with a search for lower states, in our DFT code (63 atoms): 171 s on 8 vCPUs (AMD EPYC).", "HSE06 relaxation, with a search for lower states, in our DFT code, 2 runs (63 atoms): 124 to 564 s each on 8 vCPUs (AMD EPYC, Intel Xeon).", "HSE06 band edges of the host in our DFT code (7 atoms): 11 s on 16 vCPUs (AMD EPYC).", "HSE06 relaxation of the host's own cell in our DFT code (7 atoms): 36 s on 8 vCPUs (AMD EPYC).", "HSE06 band edges of the host in our DFT code (7 atoms): 19 s on 8 vCPUs (AMD EPYC).", "HSE06 relaxation, with a search for lower states, in our DFT code, 3 runs (63 atoms): 19 to 26 s each on one H200.", "DD-RSH-CAM single point, with a search for lower states, in our DFT code (63 atoms): 296 s on 8 vCPUs (AMD EPYC).", "DD-RSH-CAM relaxation, with a search for lower states, in our DFT code, 3 runs (63 atoms): 214 to 2,474 s each on 8 vCPUs (AMD EPYC, Intel Xeon).", "DD-RSH-CAM band edges of the host in our DFT code (7 atoms): 19 s on 16 vCPUs (AMD EPYC).", "DD-RSH-CAM relaxation of the host's own cell in our DFT code (7 atoms): 60 s on 8 vCPUs (AMD EPYC).", "DD-RSH-CAM band edges of the host in our DFT code (7 atoms): 63 s on 8 vCPUs (Intel Xeon).", "DD-RSH-CAM relaxation, with a search for lower states, in our DFT code (63 atoms): 47 s on one H100.", "DD-RSH-CAM relaxation, with a search for lower states, in our DFT code, 2 runs (63 atoms): 23 to 44 s each on one H200.", "HSE06 single point, with a search for lower states, in our DFT code (63 atoms): 10 s on one H100.", "DD-RSH-CAM single point, with a search for lower states, in our DFT code (63 atoms): 14 s on one H200.", "HSE06 single point of a reference in our DFT code, 2 runs (1 to 4 atoms): 17 to 37 s each on 8 vCPUs (AMD EPYC).", "r²SCAN single point, with a search for lower states, in our DFT code, 4 runs (63 atoms): 29 to 40 s each on 8 vCPUs (AMD EPYC).", "r²SCAN single point of a reference in our DFT code, 2 runs (1 to 4 atoms): 3 to 4 s each on 8 vCPUs (AMD EPYC)."]}